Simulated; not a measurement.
{"formula": "VRh4Zn3", "space_group": "R-3m", "property": "relaxed structure and formation energy", "method": {"name": "r²SCAN", "program": "dft", "known_error": "On alloys and other crystals with few anions or none in our tests, it missed measured formation enthalpies by 0.05 eV per atom and volumes by 1.5% on average. Its competing phases and elements may have used any of our builds. Put on one zero, their energies agreed within 0.13 meV per atom in nine of ten, but about one magnetic run in fifty ended in another state."}, "notes": ["A learned potential took the relaxation's first steps, and DFT finished it. No distortion of lower symmetry was looked for, except any that an order of spins or orbitals brings, so the crystal may be unstable against one.", "The hull is built from a list of measured and predicted phases of these elements, in the same method. Most of those were relaxed by a learned potential and then loosely by DFT, which in a few left the potential's cell as it was.", "In our tests the cohesive energies of 22 transition metals missed by 0.4 eV per atom on average, and a compound carries its elements' errors in proportion.", "The states at the Fermi level are averaged over about 0.1 eV.", "A label such as Rh1 counts that element's sites, in the structure's order.", "The formation energy is relative to bcc V, fcc Rh and hcp Zn."], "structure": {"cell": {"a": 4.229, "c": 20.62}, "sites": [["V", "3a", 0, 0, 0], ["Rh", "6c", 0, 0, 0.1222], ["Rh", "6c", 0, 0, 0.3732], ["Zn", "3b", 0, 0, 0.5], ["Zn", "6c", 0, 0, 0.2487]], "relaxed_in": "r²SCAN", "before_relaxation": {"source": "a guess, made by putting other elements into another crystal's structure, and relaxing or resizing it with learned potentials", "space_group": "R-3m", "cell": {"a": 4.234, "c": 20.647}, "sites": [["V", "3a", 0, 0, 0], ["Rh", "6c", 0, 0, 0.122], ["Rh", "6c", 0, 0, 0.3729], ["Zn", "3b", 0, 0, 0.5], ["Zn", "6c", 0, 0, 0.2485]]}}, "values": {"formation_energy_eV_per_atom": -0.518, "energy_above_hull_meV_per_atom": 2, "cohesive_energy_eV_per_atom": 4.37, "band_gap_eV": 0.0, "states_at_fermi_level_per_eV_per_atom": 0.4, "unenhanced_sommerfeld_coefficient_mJ_per_K2_per_mol_of_atoms": 0.95, "density_g_per_cm3": 10.27, "volume_Å3_per_atom": 13.31, "magnetic_order": "none", "dimensions_of_bonding": 3, "is_polar": false, "nearest_neighbours_Å": {"V–Rh": 2.52, "Rh–Zn": 2.56}, "neighbours": {"V": "8 Rh (2 at 2.52 and 6 at 2.58 Å) and 6 Zn at 3.00 Å", "Rh1": "1 V at 2.52 Å, 7 Zn (3 at 2.56 and 4 at 2.61 Å) and 6 Rh (3 at 2.97 and 3 at 3.05 Å)", "Rh2": "5 Zn (1 at 2.57 and 4 at 2.61 Å), 3 V at 2.58 Å and 6 Rh (3 at 2.94 and 3 at 2.97 Å)", "Zn1": "8 Rh at 2.61 Å and 6 Zn at 2.97 Å", "Zn2": "8 Rh (3 at 2.56, 1 at 2.57 and 4 at 2.61 Å), 3 Zn at 2.97 Å and 3 V at 3.00 Å"}, "lowest_mixture_of_other_formulas": [{"formula": "VRh6Zn5", "space_group": "Cmmm", "share_of_atoms": 0.5, "formation_energy_eV_per_atom": -0.51, "structure_is_from": "Alexandria"}, {"formula": "VRh3Zn2", "space_group": "Cmmm", "share_of_atoms": 0.5, "formation_energy_eV_per_atom": -0.531, "structure_is_by_analogy": true}], "energy_above_that_mixture_meV_per_atom": 2}, "notes_on_the_results": {"notes": ["Another structure of this formula, one from Alexandria in space group Pmmm, lies 21 meV per atom above the crystal.", "The relaxed crystal is itself among the listed phases, one built by analogy with a form of ScRh₄Zn₃.", "No lower state came from starting with parallel or opposed spins."]}, "run_times": {"relaxation_and_ground_state": ["The learned potential PET-OMat, first guess at the structure, which DFT may not use (8 atoms): 14 s on 4 vCPUs (AMD EPYC).", "r²SCAN single point, 8 runs: from 7 s (8 atoms, 338 k-points, light settings) to 20 s (16 atoms, 169 k-points, spin-polarised, light settings) on 4 vCPUs (Intel Xeon), summing to 1.8 min.", "r²SCAN single point, 2 runs (16 atoms, 196 k-points, spin-polarised, light settings): 9 to 27 s each on 16 vCPUs.", "r²SCAN relaxation (8 atoms, 392 k-points, 5 steps): 15 s on 4 vCPUs (Intel Xeon).", "r²SCAN single point with band energies (8 atoms, 500 k-points, bands at 213 k-points): 10 s on 16 vCPUs (AMD EPYC).", "Together these used 21 vCPU-minutes."]}}